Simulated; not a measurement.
{"formula": "TaON", "space_group": "I4_1md", "property": "band gap under pressure", "method": {"name": "r²SCAN, from cells of slightly less and more volume with the shape and atoms relaxed, at 0 K", "program": "dft", "known_error": "In our tests of r²SCAN on nine mostly stiff crystals without moments, the gap's dE/d ln V was on average 1.0 eV from the measured one and its dE/dP 7 meV per GPa, though a soft crystal's error per GPa can be many times that."}, "notes": ["The slopes leave out spin–orbit coupling, which can change them.", "The remaining notes are on the crystal's structure and ground state.", "The gap in r²SCAN is typically 20 to 30% too narrow, by our tests."], "caution": "Some of these results are doubtful; see the notes after them.", "structure": {"cell": {"a": 3.907, "c": 10.279}, "sites": [["Ta", "4a", 0, 0, 0], ["O", "4a", 0, 0, 0.2279], ["N", "4a", 0, 0, 0.8112]], "relaxed_in": "r²SCAN", "starting_structure": "a calculated one from the Alexandria database"}, "values": {"gap_slope_with_pressure_meV_per_GPa": -5.2, "gap_slope_with_log_volume_eV": 1.1, "least_direct_gap_slope_with_log_volume_eV": 0.41, "hydrostatic_bulk_modulus_GPa": 209}, "ground_state": {"method": "r²SCAN", "program": "dft", "energy_above_hull_meV_per_atom": 74, "band_gap_eV": 1.95, "band_gap_with_spin_orbit_eV": 1.94, "magnetic_order": "none"}, "notes_on_the_results": {"notes": ["With 2% less and more volume (steps of 0.02 in ln V), and the shape and atoms relaxed, the pressure changes by +4.32 and −4.05 GPa, which is a bulk modulus of 209 GPa. Each 1% of volume changes a by 0.17% and c by 0.67%.", "The r²SCAN gap changes by −22 meV when squeezed and by +22 meV when stretched, so dE/d ln V is 1.10 eV and dE/dP is −5.2 meV per GPa.", "The least direct gap changes by −9 meV when squeezed and by +7 meV when stretched, so its dE/d ln V is 0.41 eV and its dE/dP is −1.9 meV per GPa.", "A slope of under 1 eV in the volume is within the method's error, so even its sign is unsure.", "The remaining notes are on the crystal's structure and ground state.", "The crystal lies 74 meV per atom above another structure of this formula, a measured one (COD 1525454) in space group P2_1/c."]}, "run_times": {"this_property": ["r²SCAN relaxation in a fixed cell, 5 runs (6 atoms, 512 k-points): from 10 s (2 steps) to 17 s (4 steps) on 4 vCPUs (AMD EPYC), summing to 70 s.", "r²SCAN single point with band energies, 3 runs (6 atoms, 128 k-points, bands at 51 k-points): 7 s each on 4 vCPUs (AMD EPYC), summing to 21 s.", "Together these used 6.1 vCPU-minutes."]}}